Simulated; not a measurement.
{"formula": "RbNbTeO6", "space_group": "Imma", "property": "spin–orbit splittings at the band edges", "method": {"name": "r²SCAN with spin–orbit coupling", "program": "dft", "known_error": "In our tests on 11 semiconductors with no atom heavier than tellurium, r²SCAN's split-off energies were typically 5% under the measured ones (in Carrier and Wei, arXiv:cond-mat/0403409), while its gaps are usually too narrow, and its spin splittings have had only one test against measurement (Sakano et al., arXiv:1205.3005)."}, "notes": ["The bands, and so the gap, were made self-consistent with spin–orbit coupling, with no atom moved.", "The crystal has an inversion, which with time reversal keeps every level twofold, so no band's spins are split.", "Coordinates of k are in the reciprocal axes of the conventional cell.", "The remaining notes are on the crystal's structure and ground state.", "In a wide-gap oxide of Ti, V, Nb, Ta, Mo or W, the gap in r²SCAN is typically 0 to 15% below the measured edge of absorption, by our tests."], "values": {"r²SCAN_gap_without_the_coupling_eV": 3.08, "r²SCAN_gap_with_the_coupling_eV": 3.09, "valence_top_at": "near k = (0, 0.58, 0)", "conduction_bottom_at": "Γ", "valence_spin_splitting_meV": 0, "valence_spin_splitting_coefficient_α_eV_Å": 0, "conduction_spin_splitting_meV": 0, "conduction_spin_splitting_coefficient_α_eV_Å": 0}, "structure": {"cell": {"a": 7.218, "b": 7.333, "c": 10.311}, "sites": [["Rb", "4e", 0, 0.25, 0.6285], ["Nb", "4a", 0, 0, 0], ["Te", "4c", 0.25, 0.25, 0.25], ["O", "4e", 0, 0.25, 0.3207], ["O", "4e", 0, 0.25, 0.9362], ["O", "16j", 0.195, 0.0636, 0.1279]], "relaxed_in": "r²SCAN", "starting_structure": "a calculated one from the Materials Project"}, "ground_state": {"method": "r²SCAN", "program": "dft", "energy_above_hull_meV_per_atom": 0, "magnetic_order": "none"}, "notes_on_the_results": {"notes": ["Without the coupling, neither edge is a threefold level that lies clear of the other bands, so no split-off energy is given."]}, "run_times": {"this_property": ["r²SCAN+SOC single point with band energies (18 atoms, 45 k-points, with a search for the band edges over many further k-points): 15 s on 16 vCPUs (AMD EPYC)."]}}